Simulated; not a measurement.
{"series": "Crystals of MCl2", "what_changes": "the metal M, or the crystal's form", "about": "These values are gathered from the members' own records, and the series may have further members that aren't given here. A pair of members is compared in the methods that have both. The methods disagree on it if two put it in opposite orders, each by more than any stated margin, and it's otherwise too close to tell if one is within that margin. Signs are counted likewise. A percentage is null where the mean size is within the margin. Agreement between methods doesn't show that they're right.", "quantities": [{"quantity": "the static energy of sublimation, in kJ/mol", "methods_and_checks": ["Plane-wave PAW DFT in VASP 6.6.1, at 520 eV, without spin–orbit coupling. rev-vdW-DF2 relaxed the crystal, with its cell and in its starting symmetry unless a mode at Γ proved clearly unstable, and the free molecule. r²SCAN-D4, r²SCAN+rVV10 and, in all but the dearest crystals, PBE0-D4 are single points on those structures. The compound is taken to stay this crystal and to evaporate whole: melting, other crystal forms, the loss of a ligand and decomposition weren't calculated, so a value doesn't show that it can be sublimed. In a check against measurements, rev-vdW-DF2 met our marks for enthalpies and temperatures, but missed our mark for changes between like compounds. They're mostly halides, carbonyls, cyclopentadienyls and β-diketonates, with no amide or alkoxide. Some vibrations, single points and gases' shapes were redone after its first scores. On 69 measured crystals the enthalpy's mean error was 13% in rev-vdW-DF2, 13% in r²SCAN-D4, 19% in r²SCAN+rVV10 and 11% in PBE0-D4, with biases of +8%, +3%, +17% and +3%. Part of that is the measurements', as two of one compound differ by 13% on average, in the 39 that have several. In rev-vdW-DF2 the change between 92 like pairs was off by 14 kJ/mol (81% of its mean size), with the right sign in 40 of the 53 changes of 10 kJ/mol or more. On 29, the kelvins at which a measured pressure is reached were off by 8%, 12%, 8% and 12%, in that order of methods, and the pressures by a mean 1.0, 1.6, 1.0 and 1.7 powers of ten. For the 16 metal-organics, hypothetical packings included, log10 of the calculated pressure over the measured one averaged +1.2, +1.9, +0.1 and +2.4, and 9 M(acac)3's entropies of sublimation were 12 to 20% too high, which r²SCAN+rVV10's high enthalpies offset. Hypothetical packings were off by 24% in 25 enthalpies and 15% in 6 temperatures, in rev-vdW-DF2. The worst temperature, ZrBr4's, was off by -44%."], "members": [{"member": "BeCl2 in I4_1/acd, COD 1526854", "note": "Its crystal is joined without end, and has no separate molecules. The series' name and static energies go by its monomer. A second DFT program, our DFT code, repeated 44 early crystals' static energies on the same structures. It differed by a mean 1.5% in r²SCAN+rVV10, but was always lower in rev-vdW-DF2: by 4 to 7% for compounds with carbon, and by up to 18% for halides.", "rev-vdW-DF2": 133.5, "r²SCAN-D4": 132.7, "r²SCAN+rVV10": 139.7, "PBE0-D4": 142.0}, {"member": "BeCl2 in Ibam, COD 1526848", "note": "Its crystal is joined without end, and has no separate molecules. The series' name and static energies go by its monomer. A second DFT program, our DFT code, repeated 44 early crystals' static energies on the same structures. It differed by a mean 1.5% in r²SCAN+rVV10, but was always lower in rev-vdW-DF2: by 4 to 7% for compounds with carbon, and by up to 18% for halides.", "rev-vdW-DF2": 129.2, "r²SCAN-D4": 129.0, "r²SCAN+rVV10": 135.3, "PBE0-D4": 138.9}, {"member": "ZnCl2 in I-42d, COD 1538449", "note": "Its crystal is joined without end, and has no separate molecules. The series' name and static energies go by its monomer. A second DFT program, our DFT code, repeated 44 early crystals' static energies on the same structures. It differed by a mean 1.5% in r²SCAN+rVV10, but was always lower in rev-vdW-DF2: by 4 to 7% for compounds with carbon, and by up to 18% for halides.", "rev-vdW-DF2": 130.8, "r²SCAN-D4": 148.3, "r²SCAN+rVV10": 155.9, "PBE0-D4": 147.0}, {"member": "ZnCl2 in P2_1/c, COD 1528212", "note": "Its crystal is joined without end, and has no separate molecules. The series' name and static energies go by its monomer. A second DFT program, our DFT code, repeated 44 early crystals' static energies on the same structures. It differed by a mean 1.5% in r²SCAN+rVV10, but was always lower in rev-vdW-DF2: by 4 to 7% for compounds with carbon, and by up to 18% for halides.", "rev-vdW-DF2": 130.3, "r²SCAN-D4": 148.1, "r²SCAN+rVV10": 155.8, "PBE0-D4": 146.7}, {"member": "ZnCl2 in P4_2/nmc, COD 8103829", "note": "Its crystal is joined without end, and has no separate molecules. The series' name and static energies go by its monomer. A second DFT program, our DFT code, repeated 44 early crystals' static energies on the same structures. It differed by a mean 1.5% in r²SCAN+rVV10, but was always lower in rev-vdW-DF2: by 4 to 7% for compounds with carbon, and by up to 18% for halides.", "rev-vdW-DF2": 132.2, "r²SCAN-D4": 149.3, "r²SCAN+rVV10": 157.3, "PBE0-D4": 148.2}, {"member": "ZnCl2 in Pna2_1, COD 4343817", "note": "Its crystal is joined without end, and has no separate molecules. The series' name and static energies go by its monomer. A second DFT program, our DFT code, repeated 44 early crystals' static energies on the same structures. It differed by a mean 1.5% in r²SCAN+rVV10, but was always lower in rev-vdW-DF2: by 4 to 7% for compounds with carbon, and by up to 18% for halides.", "rev-vdW-DF2": 130.1, "r²SCAN-D4": 147.8, "r²SCAN+rVV10": 155.4, "PBE0-D4": 146.5}, {"member": "CdCl2 in R-3m, COD 9009125", "note": "Its crystal is joined without end, and has no separate molecules. The series' name and static energies go by its monomer. A second DFT program, our DFT code, repeated 44 early crystals' static energies on the same structures. It differed by a mean 1.5% in r²SCAN+rVV10, but was always lower in rev-vdW-DF2: by 4 to 7% for compounds with carbon, and by up to 18% for halides.", "rev-vdW-DF2": 161.9, "r²SCAN-D4": 184.5, "r²SCAN+rVV10": 195.3, "PBE0-D4": 177.8}, {"member": "SnCl2 in Pnma, COD 2310517", "note": "Its crystal is joined without end, and has no separate molecules. The series' name and static energies go by its monomer. A second DFT program, our DFT code, repeated 44 early crystals' static energies on the same structures. It differed by a mean 1.5% in r²SCAN+rVV10, but was always lower in rev-vdW-DF2: by 4 to 7% for compounds with carbon, and by up to 18% for halides.", "rev-vdW-DF2": 136.9, "r²SCAN-D4": 126.1, "r²SCAN+rVV10": 137.4, "PBE0-D4": 141.0}, {"member": "HgCl2 in Pnma, COD 9009212", "note": "A second DFT program, our DFT code, repeated 44 early crystals' static energies on the same structures. It differed by a mean 1.5% in r²SCAN+rVV10, but was always lower in rev-vdW-DF2: by 4 to 7% for compounds with carbon, and by up to 18% for halides.", "rev-vdW-DF2": 77.8, "r²SCAN-D4": 81.9, "r²SCAN+rVV10": 92.3, "PBE0-D4": 82.5}], "agreement": {"margin": 2.0, "all methods": {"on_each_member's_sign": {"agree": 9, "disagree": 0}, "on_each_pair's_order": {"agree": 17, "disagree": 9, "too_close_to_tell": 10}}, "r²SCAN-D4 against rev-vdW-DF2": {"on_each_member's_sign": {"agree": 9, "disagree": 0}, "on_each_pair's_order": {"agree": 17, "disagree": 9, "too_close_to_tell": 10}, "mean_difference": 9.44, "mean_absolute_difference_as_percent_of_the_mean_size": 9.3, "mean_absolute_difference_in_changes_between_members_as_percent_of_their_mean_size": 64.8}, "r²SCAN+rVV10 against rev-vdW-DF2": {"on_each_member's_sign": {"agree": 9, "disagree": 0}, "on_each_pair's_order": {"agree": 18, "disagree": 8, "too_close_to_tell": 10}, "mean_difference": 18.0, "mean_absolute_difference_as_percent_of_the_mean_size": 13.9, "mean_absolute_difference_in_changes_between_members_as_percent_of_their_mean_size": 64.8}, "PBE0-D4 against rev-vdW-DF2": {"on_each_member's_sign": {"agree": 9, "disagree": 0}, "on_each_pair's_order": {"agree": 18, "disagree": 7, "too_close_to_tell": 11}, "mean_difference": 12.0, "mean_absolute_difference_as_percent_of_the_mean_size": 9.3, "mean_absolute_difference_in_changes_between_members_as_percent_of_their_mean_size": 28.8}}}, {"quantity": "the temperature at which the crystal's vapour pressure is 133 Pa, in K", "methods_and_checks": ["Plane-wave PAW DFT in VASP 6.6.1, at 520 eV, without spin–orbit coupling. rev-vdW-DF2 relaxed the crystal, with its cell and in its starting symmetry unless a mode at Γ proved clearly unstable, and the free molecule. r²SCAN-D4, r²SCAN+rVV10 and, in all but the dearest crystals, PBE0-D4 are single points on those structures. The compound is taken to stay this crystal and to evaporate whole: melting, other crystal forms, the loss of a ligand and decomposition weren't calculated, so a value doesn't show that it can be sublimed. Every method shares rev-vdW-DF2's harmonic vibrations. The crystal has no thermal expansion or disorder, which overstates the entropy of sublimation and the pressure. The gas is ideal, with one conformer and any mirror image. Above its melting point the real pressure is the liquid's, which is lower. In a check against measurements, rev-vdW-DF2 met our marks for enthalpies and temperatures, but missed our mark for changes between like compounds. They're mostly halides, carbonyls, cyclopentadienyls and β-diketonates, with no amide or alkoxide. Some vibrations, single points and gases' shapes were redone after its first scores. On 69 measured crystals the enthalpy's mean error was 13% in rev-vdW-DF2, 13% in r²SCAN-D4, 19% in r²SCAN+rVV10 and 11% in PBE0-D4, with biases of +8%, +3%, +17% and +3%. Part of that is the measurements', as two of one compound differ by 13% on average, in the 39 that have several. In rev-vdW-DF2 the change between 92 like pairs was off by 14 kJ/mol (81% of its mean size), with the right sign in 40 of the 53 changes of 10 kJ/mol or more. On 29, the kelvins at which a measured pressure is reached were off by 8%, 12%, 8% and 12%, in that order of methods, and the pressures by a mean 1.0, 1.6, 1.0 and 1.7 powers of ten. For the 16 metal-organics, hypothetical packings included, log10 of the calculated pressure over the measured one averaged +1.2, +1.9, +0.1 and +2.4, and 9 M(acac)3's entropies of sublimation were 12 to 20% too high, which r²SCAN+rVV10's high enthalpies offset. Hypothetical packings were off by 24% in 25 enthalpies and 15% in 6 temperatures, in rev-vdW-DF2. The worst temperature, ZrBr4's, was off by -44%."], "members": [{"member": "BeCl2 in I4_1/acd, COD 1526854", "note": "Its crystal is joined without end, and has no separate molecules. The series' name and static energies go by its monomer. A second DFT program, our DFT code, repeated 44 early crystals' static energies on the same structures. It differed by a mean 1.5% in r²SCAN+rVV10, but was always lower in rev-vdW-DF2: by 4 to 7% for compounds with carbon, and by up to 18% for halides.", "rev-vdW-DF2": 567.0, "r²SCAN-D4": 555.0, "r²SCAN+rVV10": 590.0, "PBE0-D4": 597.0}, {"member": "BeCl2 in Ibam, COD 1526848", "note": "Its crystal is joined without end, and has no separate molecules. The series' name and static energies go by its monomer. A second DFT program, our DFT code, repeated 44 early crystals' static energies on the same structures. It differed by a mean 1.5% in r²SCAN+rVV10, but was always lower in rev-vdW-DF2: by 4 to 7% for compounds with carbon, and by up to 18% for halides.", "rev-vdW-DF2": 561.0, "r²SCAN-D4": 552.0, "r²SCAN+rVV10": 584.0, "PBE0-D4": 598.0}, {"member": "ZnCl2 in I-42d, COD 1538449", "note": "Its crystal is joined without end, and has no separate molecules. The series' name and static energies go by its monomer. A second DFT program, our DFT code, repeated 44 early crystals' static energies on the same structures. It differed by a mean 1.5% in r²SCAN+rVV10, but was always lower in rev-vdW-DF2: by 4 to 7% for compounds with carbon, and by up to 18% for halides.", "rev-vdW-DF2": 584.0, "r²SCAN-D4": 666.0, "r²SCAN+rVV10": 702.0, "PBE0-D4": 660.0}, {"member": "ZnCl2 in P2_1/c, COD 1528212", "note": "Its crystal is joined without end, and has no separate molecules. The series' name and static energies go by its monomer. A second DFT program, our DFT code, repeated 44 early crystals' static energies on the same structures. It differed by a mean 1.5% in r²SCAN+rVV10, but was always lower in rev-vdW-DF2: by 4 to 7% for compounds with carbon, and by up to 18% for halides.", "rev-vdW-DF2": 583.0, "r²SCAN-D4": 667.0, "r²SCAN+rVV10": 704.0, "PBE0-D4": 661.0}, {"member": "ZnCl2 in P4_2/nmc, COD 8103829", "note": "Its crystal is joined without end, and has no separate molecules. The series' name and static energies go by its monomer. A second DFT program, our DFT code, repeated 44 early crystals' static energies on the same structures. It differed by a mean 1.5% in r²SCAN+rVV10, but was always lower in rev-vdW-DF2: by 4 to 7% for compounds with carbon, and by up to 18% for halides.", "rev-vdW-DF2": 591.0, "r²SCAN-D4": 671.0, "r²SCAN+rVV10": 709.0, "PBE0-D4": 666.0}, {"member": "ZnCl2 in Pna2_1, COD 4343817", "note": "Its crystal is joined without end, and has no separate molecules. The series' name and static energies go by its monomer. A second DFT program, our DFT code, repeated 44 early crystals' static energies on the same structures. It differed by a mean 1.5% in r²SCAN+rVV10, but was always lower in rev-vdW-DF2: by 4 to 7% for compounds with carbon, and by up to 18% for halides.", "rev-vdW-DF2": 582.0, "r²SCAN-D4": 665.0, "r²SCAN+rVV10": 701.0, "PBE0-D4": 659.0}, {"member": "CdCl2 in R-3m, COD 9009125", "note": "Its crystal is joined without end, and has no separate molecules. The series' name and static energies go by its monomer. A second DFT program, our DFT code, repeated 44 early crystals' static energies on the same structures. It differed by a mean 1.5% in r²SCAN+rVV10, but was always lower in rev-vdW-DF2: by 4 to 7% for compounds with carbon, and by up to 18% for halides.", "rev-vdW-DF2": 720.0, "r²SCAN-D4": 827.0, "r²SCAN+rVV10": 878.0, "PBE0-D4": 795.0}, {"member": "SnCl2 in Pnma, COD 2310517", "note": "Its crystal is joined without end, and has no separate molecules. The series' name and static energies go by its monomer. A second DFT program, our DFT code, repeated 44 early crystals' static energies on the same structures. It differed by a mean 1.5% in r²SCAN+rVV10, but was always lower in rev-vdW-DF2: by 4 to 7% for compounds with carbon, and by up to 18% for halides.", "rev-vdW-DF2": 580.0, "r²SCAN-D4": 517.0, "r²SCAN+rVV10": 576.0, "PBE0-D4": 598.0}, {"member": "HgCl2 in Pnma, COD 9009212", "note": "A second DFT program, our DFT code, repeated 44 early crystals' static energies on the same structures. It differed by a mean 1.5% in r²SCAN+rVV10, but was always lower in rev-vdW-DF2: by 4 to 7% for compounds with carbon, and by up to 18% for halides.", "rev-vdW-DF2": 364.0, "r²SCAN-D4": 385.0, "r²SCAN+rVV10": 437.0, "PBE0-D4": 388.0}], "agreement": {"margin": 5.0, "all methods": {"on_each_member's_sign": {"agree": 9, "disagree": 0}, "on_each_pair's_order": {"agree": 25, "disagree": 2, "too_close_to_tell": 9}}, "r²SCAN-D4 against rev-vdW-DF2": {"on_each_member's_sign": {"agree": 9, "disagree": 0}, "on_each_pair's_order": {"agree": 25, "disagree": 2, "too_close_to_tell": 9}, "mean_difference": 41.4, "mean_absolute_difference_as_percent_of_the_mean_size": 10.5, "mean_absolute_difference_in_changes_between_members_as_percent_of_their_mean_size": 78.2}, "r²SCAN+rVV10 against rev-vdW-DF2": {"on_each_member's_sign": {"agree": 9, "disagree": 0}, "on_each_pair's_order": {"agree": 27, "disagree": 2, "too_close_to_tell": 7}, "mean_difference": 83.2, "mean_absolute_difference_as_percent_of_the_mean_size": 14.8, "mean_absolute_difference_in_changes_between_members_as_percent_of_their_mean_size": 76.0}, "PBE0-D4 against rev-vdW-DF2": {"on_each_member's_sign": {"agree": 9, "disagree": 0}, "on_each_pair's_order": {"agree": 26, "disagree": 0, "too_close_to_tell": 10}, "mean_difference": 54.4, "mean_absolute_difference_as_percent_of_the_mean_size": 9.5, "mean_absolute_difference_in_changes_between_members_as_percent_of_their_mean_size": 34.1}}}]}